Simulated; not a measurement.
{"formula": "SrCuSF", "space_group": "P4/nmm", "property": "quasiparticle band gap", "method": {"name": "G₀W₀ from r²SCAN with the DFT code's correction for the incomplete basis, without phonons or spin–orbit coupling, but for the values that name the coupling", "program": "The DFT code, with the basis correction from", "known_error": "In our tests on 40 compounds of Cu, G₀W₀ from r²SCAN with the basis correction and the self-energy's diagonal alone missed 26 measured band gaps by 0.3 eV on average (by 14% in the median) and by 0.8 at worst, and was too wide in 6 and too narrow in 20. It lay from 0.19 eV below to 0.78 eV above the 14 measured optical gaps, which excitons can lower, and differed from them by 7% in the median. Spin–orbit coupling was included in those tests."}, "notes": ["For the gap with spin–orbit coupling, each band edge is moved as the coupling moves it in r²SCAN.", "Excitons absorb light below this gap: by some tens of meV in a covalent semiconductor, by up to several tenths of an eV in an oxide, and by 1 to 4 eV where molecular ions or separate groups, such as NO₂⁻ or VO₄³⁻, hold them."], "caution": "Some of these results are doubtful; see the notes after them.", "structure": {"origin_choice": 2, "cell": {"a": 3.935, "c": 8.664}, "sites": [["Sr", "2c", 0.25, 0.25, 0.3308], ["Cu", "2a", 0.75, 0.25, 0], ["S", "2c", 0.25, 0.25, 0.8396], ["F", "2b", 0.75, 0.25, 0.5]], "relaxed_in": "r²SCAN", "starting_structure": "a calculated one from the Materials Project"}, "values": {"band_gap_eV": 3.16, "gap_type": "direct, or nearly so", "valence_top_at": "Γ", "conduction_bottom_at": "Γ", "least_direct_gap_eV": 3.16, "numerical_error_eV": 0.25, "quasiparticle_weight_at_valence_top": 0.73, "quasiparticle_weight_at_conduction_bottom": 0.81, "gap_between_the_same_states_in_r²SCAN_eV": 2.04, "gap_between_the_same_states_with_bare_exchange_eV": 11.6, "band_gap_with_spin_orbit_eV": 3.14, "least_direct_gap_with_spin_orbit_eV": 3.14}, "measured": ["Measured: band gap 3.1 eV."], "ground_state": {"method": "r²SCAN", "program": "dft", "energy_above_hull_meV_per_atom": 0, "band_gap_eV": 2.04, "magnetic_order": "none"}, "notes_on_the_results": {"notes": ["Other k-points, in another valley or along a flat band, lie so near an edge in energy that whether the gap is direct is too close to tell. Taken at face value, the valence band is about as high at Z as at Γ.", "On 36 k-points, with the screening and the empty bands cut off at 100 eV, G₀W₀'s gap is an unconverged 2.61 eV between the final edge states. Extrapolating the mesh, from 16 and 36 points, changes that by +0.01 eV. The DFT code's own correction for the incomplete basis, taken from two further runs on that finer mesh, one without it and one with it and with the program's own choice of bands and screening cutoff, changes it by +0.54 eV. The numerical error is about ±0.25 eV, mostly from the basis. The basis's share of that error isn't measured for this crystal, but is taken as 40% of the correction, and at least 0.25 eV.", "The compact d levels of Cu converge very slowly with the basis in GW, so where they form a band edge, the gap rests on the DFT code's correction for that basis, and may be off by a few tenths of an eV.", "Spin–orbit coupling changes r²SCAN's gap by under 0.02 eV.", "As is usual, this G₀W₀ takes only the self-energy's diagonal, and linearises the quasiparticle equation. The weights Z are from the runs without the basis correction.", "The DFT code gives the quasiparticle levels and their correction for the basis, and our own scripts extrapolate them in k-points and interpolate them onto a denser mesh of k-points."]}, "run_times": {"this_property": ["G₀W₀@r²SCAN quasiparticle energies with their ground state, 2 runs (8 atoms, 347 bands, 100 eV screening cutoff): 14 s (16 k-points) and 23 s (36 k-points) on 4 vCPUs (AMD EPYC).", "r²SCAN single point with band energies (8 atoms, 64 k-points, bands at 9 k-points): 7 s on 4 vCPUs (AMD EPYC).", "G₀W₀@r²SCAN quasiparticle energies without the basis correction, with their ground state (8 atoms, 36 k-points, 347 bands, 100 eV screening cutoff): 68 s on 4 vCPUs (Intel Xeon).", "G₀W₀@r²SCAN quasiparticle energies with the basis correction, with their ground state (8 atoms, 36 k-points, 237 bands, 101 eV screening cutoff): 68 s on 4 vCPUs (Intel Xeon).", "r²SCAN+SOC single point with band energies (8 atoms, 64 k-points, with a search for the band edges over many further k-points): 8 s on 16 vCPUs (AMD EPYC).", "Together these used 14 vCPU-minutes."]}}